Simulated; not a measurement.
{"formula": "K2HgAcF8", "space_group": "P-1", "property": "magnetic ground state among collinear orders", "method": {"name": "r²SCAN", "program": "dft", "known_error": "On insulators without a U in our tests, it told rightly whether a magnet has a net moment or is an antiferromagnet in 124 of 135, missed measured ordered moments by 0.4 μB on average, and gave an order to 9 of 22 that really have none."}, "notes": ["The moments are spins alone, and a site's is that within a sphere whose radius is about 0.4 of its atom's shortest bond.", "A label such as F2 counts that element's sites, in the structure's order.", "The values with spin–orbit coupling rest on a further run, with no atom moved and the spins started along c. All the others leave it out."], "caution": "Some of these results are doubtful; see the notes after them.", "structure": {"cell": {"a": 4.192, "b": 6.113, "c": 8.149, "alpha": 86.65, "beta": 89.5, "gamma": 85.95}, "sites": [["K", "2i", 0.4998, 0.5012, 0.761], ["Hg", "1a", 0, 0, 0], ["Ac", "1b", 0, 0, 0.5], ["F", "2i", 0.0321, 0.241, 0.2535], ["F", "2i", 0.0461, 0.1963, 0.7783], ["F", "2i", 0.4128, 0.7984, 0.9876], ["F", "2i", 0.4901, 0.2266, 0.5184]], "relaxed_in": "r²SCAN", "starting_structure": "a calculated one from the Alexandria database"}, "values": {"magnetic_order": "ferromagnetic", "kind_of_order_is_decided_in_this_method": false, "net_moment_μB_per_formula_unit": 1.0, "magnetisation_T": 0.056, "site_moments_μB": {"Hg": 0.32, "F2": 0.16, "F3": 0.17}, "with_spin_orbit": {"sizes_of_spin_moments_μB": {"Hg": 0.32, "F": {"from": 0.0, "to": 0.16}}, "net_spin_moment_μB_per_formula_unit": 0.97}, "without_it_on_the_same_k_points": {"sizes_of_spin_moments_μB": {"Hg": 0.32, "F": {"from": 0.0, "to": 0.17}}, "net_spin_moment_μB_per_formula_unit": 1.0}, "list_of_orders": [{"order": "spins opposed in none of the Hg–Hg pairs at 4.19 Å, none at 6.11 Å and all at 8.15 Å", "energy_meV_per_magnetic_atom": 0.0}, {"order": "parallel spins", "energy_meV_per_magnetic_atom": 0}, {"order": "spins opposed in none of the Hg–Hg pairs at 4.19 Å, all at 6.11 Å and all at 8.15 Å", "energy_meV_per_magnetic_atom": 0.0}, {"order": "spins opposed in none of the Hg–Hg pairs at 4.19 Å, all at 6.11 Å and none at 8.15 Å", "energy_meV_per_magnetic_atom": 0.0}, {"order": "spins opposed in all of the Hg–Hg pairs at 4.19 Å, none at 6.11 Å and all at 8.15 Å", "energy_meV_per_magnetic_atom": 0.9}]}, "ground_state": {"method": "r²SCAN", "program": "dft", "energy_above_hull_meV_per_atom": 53}, "notes_on_the_results": {"notes": ["By their coarse meshes of k-points, the list's energies can be several meV off.", "The lowest orders that were compared lie within 1 meV per magnetic atom of each other, so in this method the crystal would order only below about 10 K, if at all, unless other pairs of spins couple more strongly.", "The magnetic order is undecided, since the lowest states are too close to rank with confidence. One of them has opposed spins and no net moment, and the values are for another.", "This is the lowest state found from nine collinear starts. The list's distances and energies, per Hg, are from rougher runs with fewer k-points, on the structure relaxed from parallel spins. With the full k-points, and relaxed only where that promised a gain, the best other state lies within 0.1 meV per Hg of it. In the rougher runs, an opposed order at +0.9 meV per Hg has a gap in r²SCAN that is 0.06 eV wider than parallel spins'. The list leaves out further states, from +0.9 up.", "At its size, the gap in r²SCAN is typically 20 to 40% too narrow, by our tests, and can be under half the real one."]}}